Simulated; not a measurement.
{"formula": "SrAl2O4", "space_group": "P2_1", "property": "surface energy and band edges", "of": {"face": "(0 1 1)", "terminations": ["O, with Al at 0.19 Å and 2 O at 0.34 Å beneath it as cut", "O, with O at 0.26 Å and Al at 0.41 Å beneath it as cut"]}, "method": {"name": "r²SCAN on a slab", "program": "dft"}, "notes": ["The cut breaks 6.4 Al–O (1.75 to 1.76 Å) and 6.4 Sr–O (2.51 to 3.10 Å) bonds per nm², for the two new faces together.", "The slab's two sides differ, so its energy and stress are their means, and any pair of numbers is in the order of the terminations.", "The slab is bare and stoichiometric. A learned potential (PET-OMat) chose its cut.", "The remaining notes are on the crystal's structure and ground state.", "The gap in r²SCAN is typically 20 to 30% too narrow, by our tests."], "caution": "Some of these results are doubtful; see the notes after them.", "structure": {"cell": {"a": 5.163, "b": 8.809, "c": 8.446, "beta": 93.5}, "sites": [["Sr", "2a", 0.1991, 0, 0.0302], ["Sr", "2a", 0.2515, 0.993, 0.4898], ["Al", "2a", 0.2001, 0.3229, 0.3199], ["Al", "2a", 0.2224, 0.3247, 0.7081], ["Al", "2a", 0.2711, 0.6547, 0.2001], ["Al", "2a", 0.2882, 0.6619, 0.8099], ["O", "2a", 0.0626, 0.1983, 0.8284], ["O", "2a", 0.0977, 0.8275, 0.7941], ["O", "2a", 0.1015, 0.5092, 0.7323], ["O", "2a", 0.1182, 0.275, 0.513], ["O", "2a", 0.344, 0.5027, 0.3283], ["O", "2a", 0.3537, 0.6064, 0.0082], ["O", "2a", 0.4085, 0.1769, 0.2686], ["O", "2a", 0.4367, 0.8218, 0.264]], "relaxed_in": "r²SCAN", "starting_structure": "a measured one from the Crystallography Open Database", "slab": {"atoms": 84, "thickness_A": 18.3, "surface_cell": {"a": 5.16, "b": 12.2, "gamma": 92.4}}}, "values": {"mean_surface_energy_J_per_m2": null, "ionisation_energy_eV": null, "electron_affinity_eV": null}, "ground_state": {"method": "r²SCAN", "program": "dft", "energy_above_hull_meV_per_atom": 0, "magnetic_order": "none"}, "notes_on_the_results": {"notes": ["As cut, the slab has an electric field inside, from a polar cut or from charge that passes between its sides, and it wasn't relaxed. Another termination of this face needn't have one. Such a field tilts a slab's levels, and makes its energy depend on its thickness. So its figures are unreliable, and none is given as a value."], "on_the_method": {"known_error": "None applies, since it gives no value."}}, "run_times": {"this_property": ["The learned potential PET-OMat, first guess at the structure, which DFT may not use (28 atoms): 14 s on 4 vCPUs (AMD EPYC).", "The learned potential PET-OMat, screening and relaxations of candidate slabs, 6 runs: from 2.3 min (at most 128 atoms, 1 face) to 8.6 min (at most 128 atoms, 13 faces) on 16 vCPUs, summing to 30 min.", "r²SCAN single point, 19 runs: from 11 s (56 atoms, 4 k-points, cell with vacuum) to 12 min (84 atoms, 77 k-points, cell with vacuum) on 16 vCPUs, summing to 48 min.", "r²SCAN single point, 5 runs (28 atoms): from 10 s (32 k-points) to 35 s (36 k-points) on 4 vCPUs (AMD EPYC), summing to 1.8 min.", "r²SCAN relaxation in a fixed cell, 6 runs (cell with vacuum): from 92 s (56 atoms, 8 k-points, 8 steps) to 11 min (84 atoms, 8 k-points, 14 steps) on 16 vCPUs, summing to 24 min.", "r²SCAN single point with band energies, 3 runs (84 atoms, cell with vacuum): from 3.1 min to 7.8 min (both of those: 12 k-points, bands at 29 k-points) on 16 vCPUs, summing to 17 min.", "r²SCAN single point with band energies, 2 runs (28 atoms, bands at 1 k-point): 16 s (16 k-points) and 17 s (20 k-points) on 4 vCPUs (AMD EPYC).", "HSE06 single point with band energies (28 atoms, 16 k-points, bands at 1 k-point): 74 s on 16 vCPUs (AMD EPYC).", "HSE06 single point, 3 runs (56 atoms, cell with vacuum): from 6.6 min (4 k-points) to 15 min (6 k-points) on 16 vCPUs, summing to 32 min.", "Together these used 41 vCPU-hours.", "These runs were for 7 cuts of its faces together."]}}